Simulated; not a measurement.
{"formula": "RbYO2", "space_group": "R-3m", "property": "point defect", "of": {"defect": "interstitial H"}, "method": {"name": "r²SCAN supercell at one k-point, searched from several starting structures in PBEsol, corrected for its size, and set against HSE06's band edges", "program": "VASP 6.6.1, with our DFT code for the band edges and the permittivity, and pydefect 0.10.1 for the correction", "known_error": "Hydrogen's levels were 0.07 eV from measured ones on average in eight semiconductors, though in wide gaps it came out deep where a shallow state is also seen; formation energies were 0.5 eV off for Schottky and Frenkel pairs, nearly all in halides, and a like calculation of neutral oxygen vacancies was 0.8 eV off."}, "notes": ["Charges from +1 to −1 were calculated, in a supercell of 48 atoms whose images lie 9.7 Å apart. There, at one mean-value k-point, away from Γ, VASP relaxed ten defect structures with PBEsol, and then, with r²SCAN, the best at each charge that the defect held. A relaxation stops, often at its first step in the second functional, once it is predicted to gain under 4 meV more in the first or 8 meV in the second, and that gain is counted. One that runs out of steps may have up to 50 meV left. The size correction (after Kumagai and Oba) uses a static permittivity of 9.9 to 16.1 by axis.", "Only its likeliest places were calculated, so a lower one may have been missed. Only the nearest neighbours are listed, so longer bonds may be left out. HSE06 often makes so wide a gap too narrow, by a few tenths of an eV or, in the widest, by over 2 eV, so levels may lie further from one edge or both than is given, and one just inside the true gap may be missed. The edges' error also passes into the formation energies of charged states, and of those with a shallow or localised carrier.", "The remaining notes are on the crystal's structure and ground state.", "The gap in r²SCAN is typically 20 to 30% too narrow, by our tests."], "caution": "Some of these results are doubtful; see the notes after them.", "values": {"host_band_gap_eV": 5.16, "stable_charges": [1, -1], "transition_levels": [{"charges": "+1/-1", "above_valence_band_eV": 3.64, "below_conduction_band_eV": 1.52}], "formation_energy_with_fermi_level_at_valence_band_top_eV": {"+1": -1.49, "-1": 5.78}, "formation_energy_with_fermi_level_in_mid_gap_eV": 1.09, "growth_for_these_energies": {"favours_the_defect": "most", "chemical_potentials_from_elements_at_0_K_eV": {"H": -0.71}, "in_equilibrium_with": ["H₂ gas at 1000 K and 1 bar"]}}, "structure": {"cell": {"a": 3.482, "c": 19.517}, "sites": [["Rb", "3a", 0, 0, 0], ["Y", "3b", 0, 0, 0.5], ["O", "6c", 0, 0, 0.2253]], "relaxed_in": "r²SCAN", "starting_structure": "a calculated one from the Materials Project"}, "ground_state": {"method": "r²SCAN", "program": "our DFT code", "energy_above_hull_meV_per_atom": 0, "magnetic_order": "none"}, "notes_on_the_results": {"notes": ["Aligned by the mean electrostatic potential, HSE06's valence-band top lies 0.74 eV below r²SCAN's, and its conduction-band bottom 0.28 eV above r²SCAN's, whose gap is 4.14 eV with the supercell's settings. Unless it is said below, a deep level stays put while those edges move, so its depth changes by that edge's shift.", "The level (+1/−1) takes more than one electron at once (negative U), and there the charge 0 lies 0.89 eV higher with its electron self-trapped (and its self-interaction taken out).", "At a charge of +1, it has 1 O at 0.96 Å. At a charge of −1, it has 1 Y at 2.01 Å and 3 Rb at 2.32 to 2.36 Å.", "These further numbers aren't settled. The distortion that traps the electron costs 2.73 eV, so that its light would peak at 1.79 eV.", "With the Fermi level at the valence-band top, the formation energy is 3.03 eV at a charge of 0. By these runs that charge is never stable.", "H₂ is taken as no richer than at 1000 K and 1 bar, and all else is at 0 K. Steam and hydrogen's other gaseous compounds are counted only as solids at 0 K, so in a crystal that hydrogen reduces easily the true formation energy is higher. With the Fermi level less than 1.49 eV above the valence-band top its energy is below zero, so it would form until it had pushed the Fermi level back.", "Another form of this crystal is 2 meV per atom lower, so this one may be unstable to a distortion that this supercell can't hold."]}, "run_times": {"this_property": ["Our DFT code, r²SCAN single point (4 atoms, 196 k-points): 5 s on 4 vCPUs (AMD EPYC).", "Our DFT code, HSE06 single point with band energies (4 atoms, 81 k-points, bands at 2 k-points): 13 s on 16 vCPUs (AMD EPYC).", "Our DFT code, r²SCAN single point with band energies (4 atoms, 432 k-points, bands at 4 k-points): 6 s on 4 vCPUs (AMD EPYC).", "Our DFT code, r²SCAN DFPT Γ-point phonons, permittivity and Born charges with their ground state (4 atoms, 196 k-points, further k-points of its own for the field's response): 11 s on 4 vCPUs (AMD EPYC 9R45).", "pydefect, finite-size charge corrections, 13 runs: 2 s each on 4 vCPUs (Intel Xeon), summing to 26 s.", "Its runs, timed or not, include those on the perfect crystal, and any on an element, but not those behind its hull of competing phases."]}}